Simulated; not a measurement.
{"formula": "Sr4FeSnO8", "space_group": "P4/mmm", "property": "Mössbauer parameters", "of": {"nucleus": "119Sn"}, "method": {"name": "r²SCAN", "program": "dft", "known_error": "In our tests its isomer shifts missed 27 measured ones by 0.12 mm/s on average, and its splittings were typically a quarter off, and too large for tin(II)."}, "notes": ["The parameters are for atoms at rest. Velocities are for the γ ray of 23.87 keV. They are calculated without the U, on the structure and in the magnetic order that r²SCAN+U gave. The splitting has the sign of eQVzz, for the excited level's tabulated quadrupole moment Q of −132 mb (Stone, IAEA, INDC(NDS)-0833, 2021).", "The hyperfine field rests on the calculated magnetic order, leaves out its orbital and dipolar parts, and isn't given as a value. At Sb in Pd₂MnSb it was 15% too large (Phys. Rev. C 13, OSTI 7362589).", "The isomer shift is against CaSnO₃ or SnO₂, from the density at the nucleus by a straight line that is fitted to the measured shifts of 27 sites. How well it ranks similar crystals hasn't been tested.", "Spin–orbit coupling is left out, which can move the gradients at and beside Sn. In our tests it moved some heavy elements' by next to nothing, and Bi's in Bi₂Se₃ by over half.", "The gradients are those of the magnetic state, whose order, uneven filling of the orbitals or slight distortion can give a site a gradient or an asymmetry that the structure's symmetry forbids.", "The remaining notes are on the crystal's structure and ground state.", "r²SCAN+U can choose the wrong magnetic order, or give one to a crystal that really has none."], "caution": "The crystal's structure or ground state is in some doubt; see the notes after the results.", "values": {"sites": {"Sn": {"isomer_shift_mm_per_s": 0.01, "quadrupole_splitting_mm_per_s": 0.03, "Vzz_1e21_V_per_m2": -0.31, "asymmetry": 0, "Vzz_axis": "along c (towards a neighbouring O)", "contact_hyperfine_field_T": null}}}, "structure": {"cell": {"a": 3.973, "c": 12.486}, "sites": [["Sr", "2g", 0, 0, 0.3483], ["Sr", "2h", 0.5, 0.5, 0.1374], ["Fe", "1a", 0, 0, 0], ["Sn", "1d", 0.5, 0.5, 0.5], ["O", "2e", 0, 0.5, 0.5], ["O", "2f", 0, 0.5, 0], ["O", "2g", 0, 0, 0.153], ["O", "2h", 0.5, 0.5, 0.3332]], "relaxed_in": "r²SCAN+U (U = 2.5 eV on Fe)", "starting_structure": "a calculated one, made by putting other elements into a structure from the Materials Project or the Crystallography Open Database and relaxing it with the learned potential PET-OMat"}, "ground_state": {"method": "r²SCAN+U", "program": "dft", "energy_above_hull_meV_per_atom": 17, "magnetic_order": "ferromagnetic", "kind_of_order_is_decided_in_this_method": false}, "notes_on_the_results": {"notes": ["At Sn the calculation gives a contact hyperfine field of +0.2 T, counted as positive along the crystal's net spin moment.", "By Löwdin's projections, Sn's valence shell holds 0.71 s and 1.53 p electrons, of which the p orbital along the axis of Vzz holds 0.52 electrons, and the two across it 0.50 each on average. These counts move charge from anions to cations, so they compare only between sites with like neighbours, and to about 0.03 electron. In our tests an imbalance of under 0.2 electron followed the gradient poorly. In a few test crystals an s electron was worth about +3.6 mm/s of shift, and a p electron −0.4.", "The remaining notes are on the crystal's structure and ground state.", "The magnetic order is undecided, since the lowest states are too close to rank with confidence.", "The Fe ions lie on a symmetry axis and, by a rough count from the net moment, may have their d level partly filled, and no run started from a Jahn–Teller distortion that alternates from ion to ion. So r²SCAN+U could have missed a gap that needs such a distortion, or an order of the orbitals or charges.", "The electrons with a U may settle in several states, and this is the lowest that a search found in this cell.", "The crystal comes out as a metal with its U, which suits insulators: a U favours moments, and an order of charges or orbitals that would open a gap can be missed."]}, "run_times": {"this_property": ["r²SCAN single point (14 atoms, 50 k-points, spin-polarised): 17 s on 4 vCPUs (AMD EPYC).", "r²SCAN single point, 2 runs (14 atoms, 486 k-points, spin-polarised): 23 to 26 s each on 16 vCPUs (AMD EPYC).", "r²SCAN single point with electric field gradients, 2 runs (14 atoms, spin-polarised): 17 s (486 k-points) and 31 s (972 k-points) on 16 vCPUs (AMD EPYC).", "Together these used 27 vCPU-minutes."]}}